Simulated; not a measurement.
{"formula": "Ni2TiGa", "space_group": "Fm-3m", "property": "Bader charges", "method": {"name": "r²SCAN, with Bader's analysis of the density", "program": "our DFT code", "known_error": "In our tests on over 100 crystals, our DFT code's and VASP's mean charges of an element differed by 0.01 e in the median, and by about 0.3 e at most, in perchlorates, where our DFT code's match a calculation with all the electrons."}, "notes": ["A Bader charge is not an oxidation state: in a salt it's usually smaller, and in an alloy it also counts how the atoms share the space.", "Our own script averages the atoms' charges, and gives any maximum of the density on a bond between two like atoms of a non-metal or metalloid to those atoms.", "Electrons between the atoms, as in an electride, count as an atom's unless the density has a maximum there."], "structure": {"cell": {"a": 5.833}, "sites": [["Ni", "8c", 0.25, 0.25, 0.25], ["Ti", "4a", 0, 0, 0], ["Ga", "4b", 0.5, 0.5, 0.5]], "relaxed_in": "r²SCAN", "starting_structure": "a measured one from the Crystallography Open Database"}, "values": {"mean_charges_e": {"Ni": -0.7, "Ti": 1.41, "Ga": -0.02}, "mean_basin_volumes_Å3": {"Ni": 13.5, "Ti": 9.4, "Ga": 13.2}}, "ground_state": {"method": "r²SCAN", "program": "our DFT code", "energy_above_hull_meV_per_atom": 0, "magnetic_order": "none"}, "run_times": {"this_property": ["Our DFT code, r²SCAN single point with Bader charges (4 atoms, 16×16×16 k-mesh): 10 s on 4 vCPUs (Intel Xeon)."]}}